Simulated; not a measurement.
{"formula": "BaMg2Ni", "space_group": "Cmcm", "property": "Bader charges", "method": {"name": "r²SCAN, with Bader's analysis of the density", "program": "our DFT code", "known_error": "In our tests on over 100 crystals, our DFT code's and VASP's mean charges of an element differed by 0.01 e in the median, and by about 0.3 e at most, in perchlorates, where our DFT code's match a calculation with all the electrons."}, "notes": ["A Bader charge is not an oxidation state: in a salt it's usually smaller, and in an alloy it also counts how the atoms share the space.", "Our own script averages the atoms' charges, and gives any maximum of the density on a bond between two like atoms of a non-metal or metalloid to those atoms.", "Electrons between the atoms, as in an electride, count as an atom's unless the density has a maximum there."], "values": {"mean_charges_e": {"Ba": 0.99, "Mg": 0.93, "Ni": -2.85}, "mean_basin_volumes_Å3": {"Ba": 31.7, "Mg": 15.3, "Ni": 42.0}}, "structure": {"cell": {"a": 4.39, "b": 11.658, "c": 8.157}, "sites": [["Ba", "4c", 0, 0.0456, 0.25], ["Mg", "8f", 0, 0.3214, 0.0642], ["Ni", "4c", 0, 0.7746, 0.25]], "relaxed_in": "r²SCAN", "starting_structure": "a calculated one from the Alexandria database"}, "ground_state": {"method": "r²SCAN", "program": "our DFT code", "energy_above_hull_meV_per_atom": 83, "magnetic_order": "none"}, "run_times": {"this_property": ["Our DFT code, r²SCAN single point with Bader charges (8 atoms, 480 k-points): 30 s on 4 vCPUs (Intel Xeon)."]}}